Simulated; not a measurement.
{"formula": "CoZnSn", "space_group": "Cmcm", "property": "magnetocrystalline anisotropy and orbital moments", "method": {"name": "r²SCAN with spin–orbit coupling, in the projected form, by second variation, summed by tetrahedra", "program": "dft", "known_error": "On 20 ferromagnetic metals in our tests, given their measured structures and orders, it had the measured easy direction for 16 and the anisotropy constant within a factor of two for 10, but another order can reverse its sign. r²SCAN has no unique form for spins that can tilt. On 60 random magnets with small cells, in the DFT code but with smearing, older PAW data and coarser k-meshes, the spin–orbit part in its multicollinear form, which we trust less, differed from the projected form's by a median of 21%, and had the other sign for 6. In the projected form, second variation came within 10% of self-consistent runs for 56 of the 58 of those that had both."}, "notes": ["The anisotropy is for 0 K, and includes the dipolar energy. We haven't tested the orbital moments against measurements.", "The remaining notes are on the crystal's structure and ground state.", "r²SCAN puts the magnetic metals Cr, Fe and Co too low in energy beside many of their compounds, so one that has been made can seem unstable, most of all where that element is among its competing phases. r²SCAN puts grey tin, the reference for Sn, about 0.1 eV per atom too far below white tin, the metal (against the real difference in Mehl et al., arXiv:2010.07168). So a metal's formation energy can be about 0.1 eV too high for each Sn atom, as our fit to measured intermetallics also finds, with a wide scatter. That changes its energy above the hull only where elemental Sn is a competing phase.", "r²SCAN can give a metal moments that are too large, or that the real one lacks, and can choose the wrong order."], "values": {"anisotropy_constant_MJ_per_m3": 0.54, "anisotropy_energy_meV_per_magnetic_atom": 0.15, "easy_axis": "[1 −0.69 0]", "hard_axis": "[1 0.27 0]", "direction_is_clear_of_the_k_point_error": true, "orbital_moments_μB": {"spins along [1 −0.69 0]": {"Co": 0.074}, "spins along c": {"Co": 0.056}}}, "structure": {"cell": {"a": 3.896, "b": 9.106, "c": 5.175}, "sites": [["Co", "4c", 0, 0.4132, 0.25], ["Zn", "4a", 0, 0, 0], ["Sn", "4c", 0, 0.7049, 0.25]], "relaxed_in": "r²SCAN", "starting_structure": "a calculated one from the Alexandria database"}, "ground_state": {"method": "r²SCAN", "program": "dft", "energy_above_hull_meV_per_atom": 88, "magnetic_order": "antiferromagnetic"}, "notes_on_the_results": {"notes": ["In the calculated order, spins are opposed in all of the Co–Co pairs at 3.03 Å and in all at 3.90 Å. The real crystal's pattern can be another.", "Spin–orbit coupling is added to the collinear state by second variation. In r²SCAN the spin moments within atomic spheres are Co ±0.99 μB.", "The easiest direction is [1 −0.69 0]. Spins along c cost 0.154 meV per magnetic atom more, and along [1 0.27 0], the hardest, 0.331. The barrier between the first two is K = 0.54 MJ/m³, to within about 0.01 from the k-points and how they are summed. The order has less symmetry than the crystal, and this is for the domain whose spins are reversed by the shortest step along [1 −1 0] and kept by that along [110].", "In meV per magnetic atom, the energy along c less that along [1 −0.69 0] is made of +0.151 from spin–orbit coupling in second variation with smearing, +0.002 from removing the smearing and +0.001 from the dipolar fields between the atoms (without a sample's shape). Half the change in each element's spin–orbit energy is Co +0.075, Zn +0.005, Sn +0.067. That splits what two elements cause together equally between them, and would add up to the first part if second order were exact.", "Orbital moments are means over a site's atoms, projected on orthogonalised (Löwdin) atomic orbitals, in second variation, and positive where parallel to the atom's spin.", "The dipolar part is summed over the spin density of the run without spin–orbit coupling. It leaves out each atom's field on itself, taking an atom to be all the points that lie nearest to it.", "In its projected form, r²SCAN sees the spin density only along the direction that is being tested, so a tilt of the spins away from that direction has no exchange field.", "The finest k-mesh has 1,536 points. The directions' energies are summed on it by tetrahedra, which have no smearing but converge more slowly with the k-mesh. The density, the spin and orbital moments and the elements' shares have a Gaussian smearing of 0.1 eV. The PAW data and the cutoff, of 561 eV, are the defaults of the DFT code."]}, "run_times": {"this_property": ["r²SCAN single point (12 atoms, 192 k-points, spin-polarised): 19 s on 8 vCPUs (Intel Xeon).", "NumPy and SciPy, dipolar sum over the spin density: 4 s on 8 vCPUs (Intel Xeon).", "r²SCAN single point with force-theorem magnetic anisotropy, continued from the converged state (12 atoms, 192 k-points, 1,536-point k-mesh for the non-self-consistent bands, spin-polarised): 3.9 min on 8 vCPUs (Intel Xeon).", "Together these used 34 vCPU-minutes."]}}